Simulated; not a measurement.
{"formula": "Zr2ZnAl3", "space_group": "R-3m", "property": "Bader charges", "method": {"name": "r²SCAN, with Bader's analysis of the density", "program": "our DFT code", "known_error": "In our tests on over 100 crystals, our DFT code's and VASP's mean charges of an element differed by 0.01 e in the median, and by about 0.3 e at most, in perchlorates, where our DFT code's match a calculation with all the electrons."}, "notes": ["A Bader charge is not an oxidation state: in a salt it's usually smaller, and in an alloy it also counts how the atoms share the space.", "Our own script averages the atoms' charges, and gives any maximum of the density on a bond between two like atoms of a non-metal or metalloid to those atoms.", "Electrons between the atoms, as in an electride, count as an atom's unless the density has a maximum there."], "structure": {"cell": {"a": 5.307, "c": 12.748}, "sites": [["Zr", "6c", 0, 0, 0.3756], ["Zn", "3a", 0, 0, 0], ["Al", "9d", 0.5, 0, 0.5]], "relaxed_in": "r²SCAN", "starting_structure": "a calculated one from the Materials Project"}, "values": {"mean_charges_e": {"Zr": 1.01, "Zn": -1.39, "Al": -0.21}, "mean_basin_volumes_Å3": {"Zr": 17.2, "Zn": 20.1, "Al": 16.4}}, "ground_state": {"method": "r²SCAN", "program": "our DFT code", "energy_above_hull_meV_per_atom": 0, "magnetic_order": "none"}, "run_times": {"this_property": ["Our DFT code, r²SCAN single point with Bader charges (6 atoms, 1,024 k-points): 15 s on 4 vCPUs (AMD EPYC)."]}}